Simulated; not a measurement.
{"material": "P4/mmm CuAu(001) on Immm Nb₃B₄(001)", "family": "joints between two conductors", "design": {"substrate": "Nb3B4", "film": "CuAu", "fit": 1}, "method": "One abrupt interface between two stoichiometric slabs in vacuum, at 0 K, with the film strained to the substrate. Indices are on the axes of each space group's standard setting. Each crystal was relaxed beforehand in r²SCAN+rVV10 in VASP. The learned potential PET-MAD ranked its faces and endings, and with D3 chose the arrangement, and but for magnetic metals and some other magnets set the film's thinning and inner displacements and each slab's far face, which DFT holds as they are. r²SCAN+rVV10 in our DFT code (PAW, 480 eV, dipole correction) relaxed up to 6 Å on each side of the interface, and the same atoms of each slab alone, for up to three pairs of endings. The values are those of the pair with the highest work of separation less the cost of its two cuts, which is the potential's less what the bare slabs gain in DFT.", "check_against_measurements": {"summary": "The works were compared with published values for 30 pairs. The 6 pairs of solid elements, whose values rest on estimated surface energies, were 0.27 J/m² off (root mean square), but the 24 of a metal on a carbide, nitride or boride, mostly measured as liquid drops and then raised by 28% (the median by which the solid metals' calculated surface energies exceed their liquids' measured surface tensions), were 1.3 J/m² too high on average, and their differences hardly beat predicting none (1.15 against 1.26 J/m²). The work functions of 41 faces, nearly all of elements, were 0.31 eV off, and 0.11 eV too low on average. Works between other compounds, and the distance, are unchecked. About a fifth of the library was added after this comparison: most of its magnets, ordered alloys and semimetals, every crystal of over 24 atoms, and those with Pr, Nd or a noble gas.", "properties": {"work of separation": {"bar": "missed, with an error in a change of 1.18 J/m², against a bar of 0.45 and 1.44 for predicting no change", "least_change_taken_as_resolved": "1.45 J/m²"}, "contact potential": {"bar": "missed, with an error in a change of 0.41 eV, against a bar of 0.30 and 0.82 for predicting no change", "least_change_taken_as_resolved": "0.45 eV"}}}, "warnings": ["Nothing tests how far the two crystals would react in time, or whether this interface could be grown. Other faces, endings or oxygen contents can give very different values."], "caution": "Some of these results are doubtful; see the notes after them.", "substrate": {"formula": "Nb3B4", "space_group": "Immm", "face": "(001)", "cells_in_the_ending": 1, "outer_planes_before_relaxing": "Nb, B at 0.7 Å, B at 1.7 Å, Nb at 2.6 Å", "on_the_relaxed_bare_face": "each element's outermost atom lies at a depth of 0.0 Å for Nb and 0.7 Å for B", "bare_work_function_eV": 4.05}, "film": {"formula": "CuAu", "space_group": "P4/mmm", "face": "(001)", "cells_in_the_ending": 1, "outer_planes_before_relaxing": "Cu, Au at 1.7 Å", "on_the_relaxed_bare_face": "each element's outermost atom lies at a depth of 0.0 Å for Cu and 1.6 Å for Au", "note": "The lattice lengths are the unstrained crystal's, and the bare levels the strained film's.", "bare_work_function_eV": 4.37}, "fit": "5 cells of CuAu(001) on 4 of Nb₃B₄(001), with [2-10] along [100], in 41.4 Å² and 96 atoms; the film is strained by +1.8% and −3.0% in the plane and +1.5% along its normal", "values": {"work_of_separation_J_per_m2": 4.12, "shortest_distance_across_A": 2.23, "contact_potential_eV": 0.32}, "standard_errors": {}, "definitions": {"work_of_separation_J_per_m2": "The energy to part the interface into two relaxed slabs, with the film still strained.", "shortest_distance_across_A": "The shortest distance between an atom of the substrate and one of the film.", "contact_potential_eV": "The film's work function less the substrate's, on the bare faces that join."}, "search": ["the learned potential PET-MAD, with D3's dispersion, relaxed 32 placings of 2 pairs of endings, and has a work of separation of 4.25 J/m² for this one", "Nb₃B₄ ends, before relaxing and in one cell of its face, in Nb, B at 0.7 Å, B at 1.7 Å, Nb at 2.6 Å", "CuAu ends, before relaxing and in one cell of its face, in Cu, Au at 1.7 Å"], "other_endings": ["in the same DFT with CuAu ending in Au, Cu at 1.7 Å, which ranks 0.81 J/m² behind: contact potential +0.95 eV and work of separation 3.32 J/m², with a bare work function of 4.99 eV for CuAu and Au–B nearest across (its joined cell's furthest atom, of Au, moved 0.40 Å)"], "bonding": "shortest distance across 2.23 Å (Cu–B, the film's atom first); contacts within 1.17 times their covalent radii and 0.7 Å of both atoms' shortest: Cu–B 9.7 per nm² at 2.23–2.28 Å, Cu–Nb 41.0 per nm² at 2.52–2.89 Å, Au–Nb 4.8 per nm² at 2.95–3.26 Å", "structure": {"cell_A": [[6.282, 0.0, 0.0], [0.0, 6.596, 0.0], [0.0, 0.0, 40.32]], "symbols": "Nb B B Nb B B Nb Nb B B Nb B B Nb Nb B B Nb B B Nb Nb B B Nb B B Nb Nb B B Nb B B Nb Nb B B Nb B B Nb Nb B B Nb B B Nb Nb B B Nb B B Nb Au Cu Au Cu Au Cu Au Cu Au Cu Au Cu Au Cu Au Cu Au Cu Au Cu Au Cu Au Cu Au Cu Au Cu Au Cu Au Cu Au Cu Au Cu Au Cu Au Cu", "substrate_atoms": 56, "positions_from_the_learned_potential_A": [[6.28, 1.65, 7.1], [1.57, 3.29, 7.81], [6.28, 3.3, 8.75], [1.57, 1.65, 9.65], [3.14, 3.3, 10.55], [1.57, 0.0, 11.51], [3.14, 1.65, 12.24], [1.57, 3.3, 14.07], [6.28, 1.65, 14.8], [1.57, 1.65, 15.75], [6.28, 0.0, 16.66], [1.57, 1.66, 17.56], [3.15, 1.64, 18.48], [1.55, 0.01, 19.2], [6.28, 4.95, 7.1], [1.57, 6.59, 7.81], [6.28, 6.59, 8.75], [1.57, 4.95, 9.65], [3.14, 6.6, 10.55], [1.57, 3.3, 11.51], [3.14, 4.95, 12.24], [1.57, 6.6, 14.07], [6.28, 4.95, 14.8], [1.57, 4.94, 15.75], [6.28, 3.3, 16.67], [1.57, 4.93, 17.56], [3.14, 4.96, 18.47], [1.62, 3.29, 19.24], [3.14, 1.65, 7.1], [4.71, 3.29, 7.81], [3.14, 3.3, 8.75], [4.71, 1.65, 9.65], [6.28, 3.3, 10.55], [4.71, 0.0, 11.51], [0.0, 1.65, 12.24], [4.71, 3.3, 14.07], [3.14, 1.65, 14.8], [4.71, 1.65, 15.75], [3.14, 0.0, 16.66], [4.71, 1.65, 17.56], [0.0, 1.67, 18.47], [4.77, 0.01, 19.24], [3.14, 4.95, 7.1], [4.71, 6.59, 7.81], [3.14, 6.59, 8.75], [4.71, 4.95, 9.65], [6.28, 6.6, 10.55], [4.71, 3.3, 11.51], [0.0, 4.95, 12.24], [4.71, 6.6, 14.07], [3.14, 4.95, 14.8], [4.71, 4.95, 15.75], [3.14, 3.3, 16.66], [4.71, 4.95, 17.57], [0.0, 4.93, 18.47], [4.65, 3.3, 19.25], [0.56, 4.66, 33.22], [1.18, 0.04, 31.54], [0.56, 4.66, 29.8], [1.19, 0.04, 28.07], [0.56, 4.66, 26.33], [1.15, 0.2, 24.53], [0.54, 4.63, 23.12], [1.28, 0.01, 21.66], [1.81, 2.02, 33.22], [2.44, 4.0, 31.54], [1.82, 2.02, 29.8], [2.44, 4.0, 28.07], [1.81, 2.02, 26.33], [2.53, 3.9, 24.63], [1.81, 2.24, 22.75], [3.12, 5.03, 20.72], [4.32, 3.34, 33.22], [4.95, 5.32, 31.54], [4.33, 3.34, 29.8], [4.96, 5.32, 28.07], [4.33, 3.34, 26.33], [4.98, 5.28, 24.69], [4.45, 3.34, 22.22], [6.21, 4.81, 20.69], [5.58, 0.7, 33.22], [6.21, 2.68, 31.54], [5.59, 0.7, 29.8], [6.21, 2.68, 28.07], [5.58, 0.7, 26.33], [6.1, 2.59, 24.53], [5.4, 0.66, 22.8], [6.27, 1.88, 20.73], [3.07, 5.98, 33.22], [3.7, 1.36, 31.54], [3.07, 5.98, 29.8], [3.7, 1.36, 28.07], [3.07, 5.98, 26.33], [3.65, 1.47, 24.54], [3.14, 5.85, 23.11], [3.24, 1.46, 20.79]], "relaxed_positions_A": [[6.28, 1.65, 7.1], [1.57, 3.29, 7.81], [6.28, 3.3, 8.75], [1.57, 1.65, 9.65], [3.14, 3.3, 10.55], [1.57, 0.0, 11.51], [3.14, 1.65, 12.24], [1.57, 3.3, 14.07], [6.28, 1.65, 14.81], [1.57, 1.65, 15.77], [6.29, 0.0, 16.67], [1.58, 1.67, 17.6], [3.15, 1.64, 18.52], [1.55, 0.01, 19.22], [6.28, 4.95, 7.1], [1.57, 6.59, 7.81], [6.28, 6.59, 8.75], [1.57, 4.95, 9.65], [3.14, 6.6, 10.55], [1.57, 3.3, 11.51], [3.14, 4.95, 12.24], [1.57, 6.6, 14.07], [6.28, 4.95, 14.81], [1.57, 4.95, 15.76], [6.28, 3.3, 16.68], [1.58, 4.94, 17.59], [3.15, 4.97, 18.51], [1.63, 3.31, 19.27], [3.14, 1.65, 7.1], [4.71, 3.29, 7.81], [3.14, 3.3, 8.75], [4.71, 1.65, 9.65], [6.28, 3.3, 10.55], [4.71, 0.0, 11.51], [0.0, 1.65, 12.24], [4.71, 3.3, 14.07], [3.14, 1.65, 14.81], [4.71, 1.65, 15.77], [3.15, 0.0, 16.68], [4.72, 1.65, 17.61], [0.01, 1.67, 18.51], [4.77, -0.0, 19.26], [3.14, 4.95, 7.1], [4.71, 6.59, 7.81], [3.14, 6.59, 8.75], [4.71, 4.95, 9.65], [6.28, 6.6, 10.55], [4.71, 3.3, 11.51], [0.0, 4.95, 12.24], [4.71, 6.6, 14.07], [3.14, 4.95, 14.81], [4.72, 4.95, 15.77], [3.15, 3.3, 16.67], [4.72, 4.95, 17.6], [0.01, 4.93, 18.51], [4.67, 3.31, 19.26], [0.48, 4.56, 33.23], [1.11, -0.05, 31.56], [0.48, 4.57, 29.82], [1.11, -0.05, 28.09], [0.48, 4.56, 26.35], [1.02, 0.31, 24.42], [0.44, 4.64, 23.2], [1.31, 0.03, 21.73], [1.74, 1.93, 33.23], [2.37, 3.9, 31.56], [1.74, 1.93, 29.82], [2.37, 3.91, 28.09], [1.74, 1.93, 26.35], [2.4, 3.75, 24.7], [1.78, 2.33, 22.67], [3.14, 5.07, 20.77], [4.25, 3.24, 33.23], [4.88, 5.22, 31.56], [4.25, 3.25, 29.82], [4.88, 5.22, 28.09], [4.25, 3.25, 26.35], [4.91, 5.25, 24.76], [4.47, 3.29, 22.21], [6.23, 4.84, 20.74], [5.51, 0.61, 33.23], [6.14, 2.58, 31.56], [5.51, 0.61, 29.82], [6.14, 2.59, 28.09], [5.51, 0.61, 26.35], [5.98, 2.47, 24.45], [5.17, 0.44, 22.47], [6.31, 1.88, 20.74], [2.99, 5.88, 33.23], [3.62, 1.26, 31.56], [3.0, 5.89, 29.82], [3.62, 1.27, 28.09], [3.0, 5.88, 26.35], [3.62, 1.4, 24.46], [3.01, 5.68, 23.25], [3.22, 1.45, 20.79]], "largest_force_eV_per_A": 0.06}, "notes_on_the_results": {"warnings": ["The joined cell has rearranged, moving an atom of Cu in CuAu by 1.5 Å, and another search could end elsewhere.", "The calculated cell of CuAu differs in shape from its measured one by over 5%, so the fit and the strains may not be the real crystal's."]}, "run_times": ["structure search with the learned potential PET-MAD and D3 (96 atoms): 118 s on 16 vCPUs (AMD EPYC).", "r²SCAN+rVV10 relaxation of a slab in our DFT code, 5 runs (40 to 96 atoms): 66 to 831 s each on 16 vCPUs (Intel Xeon).", "r²SCAN+rVV10 single point of a slab in our DFT code, 5 runs (40 to 96 atoms): 60 to 772 s each on 16 vCPUs (Intel Xeon)."]}